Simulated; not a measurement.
{"formula": "Hf2PS2", "space_group": "R-3m", "property": "optical response and colour of a metal", "method": {"name": "r²SCAN+rVV10", "program": "dft", "known_error": "In our tests on 21 metals, its reflectance near 633 nm missed the measured one by 4 percentage points in the median, but by 19 to 28 in copper, TiN and AuAl₂, and in an earlier test by 38 in VN."}, "notes": ["The spectrum is that of independent particles, without local fields or spin–orbit coupling. The free electrons' damping isn't calculated, but taken as 0.1 eV. The transitions between bands are smeared by 0.1 eV, and their lifetimes, which would smooth peaks and dips, are left out.", "A reflectance is a flat surface's at normal incidence, and the colour is that of its mirror reflection in daylight. They and ε are means over polarisations. The film is free-standing and has that mean ε, and the sunlight is AM1.5G. The sphere is far smaller than the wavelength, and a value for a range is a mean over photon energy. The dip is the lowest clear local minimum from 390 to 750 nm, and its place is only rough.", "Local fields would change ε most for light polarised perpendicular to its layers.", "The lowest plasmon is taken as the first energy at which ε₁ rises through zero with an ε₂ under 2, or under 5 if that zero is sharp. The strongest peak of energy loss can lie far higher."], "structure": {"cell": {"a": 3.636, "c": 26.733}, "sites": [["Hf", "6c", 0, 0, 0.3911], ["P", "3a", 0, 0, 0], ["S", "6c", 0, 0, 0.222]], "relaxed_in": "r²SCAN+rVV10", "starting_structure": "a calculated one from the Alexandria database"}, "values": {"unscreened_plasma_energy_of_free_electrons_eV": 3.83, "least_unscreened_plasma_energy_over_polarisations_eV": 1.07, "polarisation_of_plasmon_and_onset": "across c", "lowest_plasmon_eV": 1.11, "interband_onset_eV": 0.93, "width_of_clear_window_above_plasmon_eV": 0.0, "reflectance_percent": {"450 nm": 25, "550 nm": 35, "633 nm": 48, "650 nm": 47}, "permittivity_at_633_nm": {"ε1": 1.6, "ε2": 16}, "dip_in_reflectance": {"wavelength_nm": 500, "reflectance_percent": 19}, "interband_ε2": {"0.5 eV": 0.0, "0.75 eV": 0.08, "1 eV": 1.1, "1.25 eV": 3.9, "1.5 eV": 8.6, "2 eV": 15, "3 eV": 5.6, "5 eV": 9.2}, "colour_CIELAB": {"L*": 66, "a*": 16, "b*": 17, "C*": 23}, "sunlight_absorbed_by_an_opaque_piece_percent": 59, "daylight_through_a_10_nm_film_percent": 51, "width_of_hyperbolic_range_eV": 0.7, "absorption_of_a_small_sphere_in_water_um2_per_um3": {"400 to 700 nm": 16, "700 to 1350 nm": 8.1}, "mean_interband_ε2_from_800_to_2500_nm": 2.6}, "ground_state": {"method": "r²SCAN+rVV10", "program": "dft", "energy_above_hull_meV_per_atom": 37, "magnetic_order": "none"}, "notes_on_the_results": {"notes": ["The free electrons' plasma energy is 3.83 eV (4.6 across c and 1.1 along c). The plasmon is given for light polarised across c, where the crystal conducts best. With the transitions between bands, the lowest plasmon lies at 1.11 eV, where that polarisation's ε₁ rises through zero and ε₂, with the free electrons' part, is 3.8. With such a loss a zero counts only if its width is under a fifth of its energy, and this one's width is 0.17 eV, which depends on the assumed damping. By axis, the lowest plasmons are: 1.11 eV across c and none under 8 eV (a zero at 0.27 eV is too damped) along c.", "Up to 8 eV, the mean ε₂ of the transitions between bands has local peaks of 17 at 1.8 eV and 10 at 4.7 eV. For light polarised across c, the ε₂ of the transitions between bands first reaches 1 at 0.93 eV. It is over 1 at the plasmon, so no clear window, in which it would stay under 1, opens there.", "At 633 nm, depending on the polarisation, it reflects 45% across c and 55% along c, a contrast of 10 points.", "Between 0.5 and 5 eV, a small sphere of it in water absorbs with its most prominent peak at 2.28 eV, where its cross-section for each volume is 29 μm² per μm³ and ε is −1.4 + 6.6i for the polarisation that absorbs most. By 5 eV that cross-section has risen further, to 39. The sphere's plasmon needs ε₁ near −3.5 and a small ε₂.", "From 0.32 eV to 1.02 eV the crystal is hyperbolic: ε₁ is negative for one polarisation and positive for another, and in both larger in size than ε₂. The loss matters least at 0.67 eV, where ε is −33 + 7.0i across c and 12 + 0.37i along c. Its lower end is set by the positive ε₁, and just beyond it ε is 2.9 + 3.5i along c. Its upper end is set by the negative ε₁, and just beyond it ε is −3.6 + 3.7i across c."]}, "run_times": {"this_property": ["r²SCAN+rVV10 single point with independent-particle optics (5 atoms, 722 k-points, 361-point k-mesh for the optics, 75 bands, k·p interpolation between the k-points): 38 s on 4 vCPUs (AMD EPYC)."]}}